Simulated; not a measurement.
{"property": "migration barrier of a dopant or an impurity", "host": "TaC", "host_structure": "rock-salt", "guest": "Ti", "defect": "Ti on a site of Ta, paired with a vacancy of Ta", "definition": "The highest point of the lowest path that was found on which the guest can travel without end in at least one direction, counted from the defect's lowest form (a form is a relaxed local minimum). As for diffusion in equilibrium, the path needn't pass through that form, though a guest that starts there has to get out of it first. Only paths on which the vacancy stays within 4.5 Å of the guest's site count, so the path has any way that the vacancy needs round the guest as well as their exchange. At most one host atom may be on a site of another element, and it has to stay near the guest. It leaves out the energy to form the vacancy.", "method": "Plane-wave PAW DFT in our DFT code, on the host's r²SCAN lattice, with the supercell fixed and all atoms free. Forms were relaxed from many starts and joined by climbing-image elastic bands, in r²SCAN at 420 eV, in 128 sites with 2×2×2 k-points. In all it took 27 relaxations and 30 bands in r²SCAN. r²SCAN's barrier is from single points on the deciding structures, at 520 eV with 4×4×4 k-points. It has no spin polarisation. There is no zero-point, thermal, spin–orbit or added dispersion term.", "known_errors": "r²SCAN missed 10 measured activation energies of solutes in Cu and Al by 0.23 eV on average (at worst 0.56 too low). No other host was checked. The search can miss a lower form or path. A second one, with other random starts and twice the effort, moved 3 of 97 barriers by over 0.1 eV. VASP, on the same structures, came within 0.02 eV of 18 r²SCAN barriers of closed-shell defects in hosts with a gap, on average, and 0.11 at worst.", "doubts": ["Some of these results are doubtful; see the notes after them."], "migration_barrier_eV": {"r2SCAN": 5.32}, "r2SCAN_barrier_is_for_travel": "in all three dimensions", "highest_hop_in_which_the_guest_moves": {"top_over_the_lowest_form_eV": {"r2SCAN": 4.54}, "top_over_its_own_lower_end_in_r2SCAN_as_relaxed_eV": 4.18}, "directions": {"about": "These are r²SCAN's as relaxed, and those by extent count from form A. Directions and planes are in the conventional cell, and stand for their equivalents, which together may span more dimensions than one path does. All but the lowest had a lighter search, and so are upper bounds.", "r2SCAN_barriers_by_extent_of_travel_eV": {"in all three dimensions": 5.17}}, "path": {"about": "Structures and energies here are r²SCAN's as relaxed, before the final single points, and energies count from form A. A letter stands for all of a form's copies by symmetry, and a hop may be taken either way. Up to five of the lowest forms are listed, with those on the path. Other atoms than those named may lie well off their sites.", "forms": {"A": {"r2SCAN_energy_eV": 0.0, "is": "Ti on a site of Ta, with a site of Ta empty 4.5 Å from its own. Nearest to the guest are 6 C at 2.17 to 2.22 Å."}, "B": {"r2SCAN_energy_eV": 0.24, "is": "Ti on a site of Ta, with a site of Ta empty 3.2 Å from its own. Nearest to the guest are 6 C at 2.18 to 2.27 Å."}, "C": {"r2SCAN_energy_eV": 2.2, "is": "Ti on a site of Ta, with a site of Ta empty 3.2 Å from its own. Nearest to the guest are 7 C at 2.13 to 2.32 Å."}, "D": {"r2SCAN_energy_eV": 2.43, "is": "Ti on a site of Ta, with a site of Ta empty 3.2 Å from its own. Nearest to the guest are 6 C at 2.16 to 2.33 Å."}, "E": {"r2SCAN_energy_eV": 2.47, "is": "Ti on a site of Ta, with a site of Ta empty 4.5 Å from its own. Nearest to the guest are 5 C at 2.13 to 2.22 Å."}}, "hops": [{"hop": 1, "between": ["B", "B"], "largest_moves": "Ta by 3.0 Å", "r2SCAN_energies_along_it_eV": [0.24, 0.82, 2.59, 4.65, 5.17, 4.53, 2.6, 0.79, 0.25], "is_the_highest": true}, {"hop": 2, "between": ["B", "B"], "largest_moves": "Ti by 3.0 Å", "r2SCAN_energies_along_it_eV": [0.24, 0.72, 2.08, 3.62, 4.41, 3.6, 2.08, 0.71, 0.25]}], "a_sequence_of_hops_that_repeats": [1, 2], "at_the_highest_saddle": "Nearest to the guest are 6 C at 2.09 to 2.45 Å and 1 Ta at 2.61 Å.", "r2SCAN_top_of_the_lowest_path_found_that_passes_through_A_as_relaxed_eV": 5.32}, "r2SCAN_as_relaxed_by_sites_in_the_supercell_eV": {"128": 5.17}, "structures": {"about": "The cells are the host's r²SCAN ones. The atoms are those within 4.5 Å of the guest, in Å from it, as r²SCAN relaxed them. The saddle needn't lie beside the lowest form.", "space_group": "Fm-3m (225)", "conventional_cell_ang": [[4.462, 0.0, 0.0], [0.0, 4.462, 0.0], [0.0, 0.0, 4.462]], "supercell_ang": [[0.0, 8.924, 8.924], [8.924, 0.0, 8.924], [8.924, 8.924, 0.0]], "lowest_form": ["Ti 0.00 0.00 0.00", "C 0.00 0.00 -2.17", "C 0.00 0.00 2.21", "C 2.21 0.00 0.05", "C 0.00 2.22 0.05", "C 0.00 -2.22 0.05", "C -2.22 0.00 0.05", "Ta 2.21 0.00 -2.18", "Ta -0.01 -2.21 -2.18", "Ta -2.21 0.00 -2.18", "Ta 0.00 2.21 -2.18", "Ta 2.21 -2.22 0.05", "Ta 2.22 2.22 0.04", "Ta -2.22 -2.22 0.05", "Ta -2.22 2.22 0.05", "Ta 2.16 0.00 2.32", "Ta 0.00 2.16 2.32", "Ta -0.01 -2.17 2.32", "Ta -2.17 -0.01 2.32", "C 2.23 2.23 -2.18", "C 2.23 -2.24 -2.18", "C -2.24 -2.23 -2.18", "C -2.24 2.23 -2.18", "C 2.23 2.23 2.28", "C 2.23 -2.23 2.28", "C -2.23 2.23 2.28", "C -2.23 -2.23 2.28", "Ta 0.00 0.00 -4.42", "Ta 4.47 0.00 0.05", "Ta -0.01 4.47 0.05", "Ta 0.00 -4.47 0.05", "Ta -4.48 0.00 0.05"], "highest_saddle": ["Ti 0.00 0.00 0.00", "C -2.08 0.14 -0.14", "C 0.15 -2.10 -0.14", "C 0.15 0.14 2.10", "C 0.27 0.26 -2.27", "C 0.25 2.29 -0.25", "C 2.45 -0.09 0.09", "Ta 1.92 1.27 -1.22", "Ta -2.08 0.15 2.10", "Ta 0.14 -2.09 2.10", "Ta -2.10 -2.10 -0.15", "Ta -2.04 0.16 -2.37", "Ta -2.03 2.39 -0.15", "Ta 0.24 -2.06 -2.36", "Ta 0.23 2.36 2.06", "Ta 2.39 0.19 2.14", "Ta 2.41 -2.14 -0.19", "Ta 0.01 2.54 -2.54", "C -2.09 -2.08 2.08", "C -2.06 -2.06 -2.38", "C -2.06 2.38 2.07", "C 2.39 -2.10 2.11", "C 2.39 -2.12 -2.38", "C 2.39 2.38 2.12", "C -2.11 2.40 -2.40", "Ta -4.26 0.18 -0.18", "Ta 0.17 -4.31 -0.16", "Ta 0.17 0.16 4.31", "C 2.42 2.61 -2.61"]}, "notes_on_the_results": {"doubts": ["The lowest form has the vacancy as far from the guest as the definition allows, so they may repel, and be kept together only by the definition. r²SCAN's barrier counts from a separation of 4.5 Å, and leaves out any work to bring the vacancy there."]}, "warnings_in_any_run_including_those_set_aside": {"cutoff_below_recommended": "The cutoff of 420 eV is below the recommended 500 eV.", "neb_end_point": "The last end point has a residual force of 0.147 eV/Å, so the barrier from this end point is underestimated."}, "run_times": ["a stretch of the search, which is many r²SCAN relaxations and elastic bands, in our DFT code, 5 runs (127 atoms): 1,326 to 7,073 s each on 16 vCPUs (AMD EPYC).", "r²SCAN single point, at the higher cutoff and on the finer mesh, in our DFT code, 5 runs (127 atoms): 314 to 448 s each on 16 vCPUs (AMD EPYC)."]}